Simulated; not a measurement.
{"reaction": "[CeF₆]²⁻ + e⁻ ⇌ [CeF₆]³⁻", "what": "Reduction of Ce(IV) with 6 × fluoride, at a net charge of −2, to Ce(III), with no proton", "ligand": {"name": "fluoride", "as_a_neutral_molecule": "HF", "SMILES_without_its_movable_protons,_and_with_its_donors_numbered": "[F-:1]"}, "about": "An equilibrium in water at 25 °C and infinite dilution, of the sort that decides what wet etches, cleans and polishes dissolve and keep in solution. A complex here has one central atom, and is given in its lowest form found, with whatever number of bound waters that has. Ions and ligands are crossed to fill series, so many of these species would really precipitate, polymerise or react further, or form too slowly to be seen, and none of that is considered.", "series": ["Reduction of M(IV) with 6 × fluoride, at a net charge of −2, to M(III), with no proton", "Reduction of Ce(IV) with 6 × L, at a net charge of −2, to Ce(III), with no proton", "Reduction of Ce(IV) with n × fluoride, at a net charge of +4 − n, to Ce(III), with no proton", "Reduction of Ce(IV) with 6 × fluoride, at a net charge of q, to Ce(III), with no proton"], "method": {"solvent": "There are two models of the water, both inside a continuum. The fuller one gives each solute 12 explicit outer waters, beyond any that are bound to its centre. The other has no outer waters. The continuum has no hydrogen bonds, and hydrates small or highly charged ions too weakly, so without outer waters a reaction that neutralises charge is often too favourable by many powers of ten.", "structures": "The learned potential OrbMol-v2, with a cheap continuum and corrections from DFT, searched the number of bound waters, the donors, the protons' places, the shape and the conformation. The lowest forms were then relaxed in B3LYP-D4 by PySCF, in C-PCM water with SMD's radii, with def2-SVP on H to F, def2-TZVP on heavier atoms (less the main groups' f functions), and diffuse functions on N, chalcogens and halogens. They were ranked by their free energy in ωB97M-V, the main method, less 8 kJ/mol for each bound water, which is our estimate of its gain from outer waters. The lowest was given outer waters, as were any close second and any likely form with one or two more bound waters, which may last only among outer ones. The lowest of those was then taken, by that method and the potential's vibrations, or by DFT's own where those were in doubt. It's used in every method. The model with no outer waters uses the form from which that cluster was begun, which needn't be its own lowest. Except under its clusters, a species is described below as it is with no outer waters.", "outer_waters": "The learned potential searched about 250 arrangements of the outer waters on that form, and B3LYP-D4 relaxed the whole of the likeliest cluster in which the solute keeps its protons and ligands. Its vibrations are from one-sided differences of DFT's forces, less the potential's estimate of their anharmonic error. A solute X has the chemical potential of X(H₂O)₁₂, less that of (H₂O)₁₂ at a twelfth of the liquid's concentration. One minimum so stands for the liquid's many arrangements. Bound waters may come off as it relaxes, which leaves more than 12 outer ones, and those further ones are subtracted at water's own chemical potential. The solute's conformation isn't searched again among the waters, so it may keep an inner hydrogen bond that they would really open. A free ligand, or an ion with only water's ligands, usually has the mean of two or three independent searches. Any CCSD(T) value with outer waters is ωB97M-V's, plus what CCSD(T) changes in the reaction without them, in which each proton is for this counted as H₃O⁺ less H₂O. There is none if a species has another form among the waters.", "free_energies": "All methods share the terms for nuclear motion: a rigid rotor with B3LYP-D4's unscaled harmonic vibrations, from differences of its forces, with Grimme's free-rotor entropy for modes under about 100 cm⁻¹. Small imaginary wavenumbers, which waters' nearly free turns often give, count as real. The terms include the spin's multiplicity and the symmetry number, which for a complex and its clusters is that of its donors on the nearest ideal polyhedron, halved if it's chiral and its ligand isn't. A linear complex has the whole molecule's, if that is larger. Other forms, conformers and orbital degeneracy aren't counted. Solutes are at 1 mol/L, and water is the pure liquid.", "stand_ins": "So it searched again, with a closed-shell element standing in for the centre, for the forms and outer waters of [CeF₆]²⁻, and for the forms and outer waters of [CeF₆]³⁻. DFT relaxed both results with the real element, and the second was taken if it was clearly lower or a new form.", "energies": "Final energies are single points by PySCF, in the def2-TZVPD basis with density fitting, in SMD's continuum of water at 25 °C, with SMD18's radii for Br and I and at least 2 Å for each metal. Elements past Kr have def2's scalar-relativistic core potentials, and there is no other relativity, no spin–orbit coupling and no counterpoise correction. The second continuum is C-PCM, with 1.2 times the van der Waals radii (1.32 Å for H, and at least 2.4 Å for metals) and no surface tensions. The values in a vacuum are on the same structures. There most ions with two or more negative charges don't bind their last electrons, which only the basis holds in. Ce has def2-TZVP, with no diffuse functions. Open shells are unrestricted. Several fillings of the centre's open shell were tried where its levels lie close. ", "water": "With outer waters, a water molecule's chemical potential is the step from (H₂O)₁₂ to (H₂O)₁₃, by the means of about 16 searches of each. Without them, it's that of one molecule in the continuum, at 55.34 mol/L.", "protons": "With outer waters, the proton's chemical potential is calculated, as the step from (H₂O)₁₂ to H⁺(H₂O)₁₂. Without them it isn't calculated: its hydration free energy is −1112.5 kJ/mol, which Tissandier and colleagues derived from measurements (as given by Kelly, Cramer and Truhlar, J. Phys. Chem. B 111, 408).", "electrons": "The electron is at the standard hydrogen electrode, with H₂ gas at 1 bar calculated in the same method.", "properties": "Charges, spins and Wiberg's bond orders are of ωB97M-V's orbitals in SMD, in intrinsic atomic orbitals that are built on the free atoms' Hartree–Fock orbitals. The frontier levels are that calculation's too, where the lowest empty one is often a diffuse state, and the dipole is about the centre of mass.", "tests": "Of 464 species that were searched again with twice the starts, 13 came out over 14 kJ/mol lower with outer waters, which is 2.5 powers of ten in a constant, and 13 as much higher. The largest fall was 25 kJ/mol. Of 925 searches of outer waters on ions that had several, 1 ended over 25 kJ/mol above their middle one, or the lower of two. Such a stray is left out, but wouldn't be noticed in a complex with a ligand, which nearly always has only one. In 189 reactions with no outer waters, ωB97M-V/def2-QZVPPD was 2.9 kJ/mol from the main method on average (4.2% of their free energies' mean size). In 189 reactions with no outer waters, ωB97M-V by Psi4 was 0.9 kJ/mol from the main method on average (1.3% of their free energies' mean size).", "runs": "The runs below include those on rival forms, whose warnings needn't apply to the forms that are used."}, "results": [{"model": "with 12 outer waters", "equation": "[CeF₆]²⁻ + e⁻ ⇌ [CeF₆]³⁻", "known_error": "Against 76 potentials that were measured, or follow from measured constants, ωB97M-V's values with 12 outer waters were 0.20 V off on average (34% of their mean size), with a mean error of +0.12. The other methods' average misses were: PBE0-D3(BJ) 0.19, r²SCAN-D4 0.31, CCSD(T) 0.08 (on 12). Between like-charged cases that differ only in the ion or the ligand, the 104 changes were off by 35% of their measured mean size, and 96% of the 83 of 0.2 V or more had the right sign. Within one oxidation state, the 46 changes were off by 14% of their measured mean size, and 100% of the 35 of 0.2 V or more had the right sign. The check of ωB97M-V, whose marks were 0.3 V, 50% and 85%, was passed. For the 3 with this ion, the mean error was +0.38. Too few have this case's charges or this ligand to give an error for those.", "scatter": "Independent searches of one solute's outer waters scatter by about 6 kJ/mol, which here is a standard deviation of about 0.08 in the value.", "standard potential against the hydrogen electrode, in V": {"ωB97M-V": 0.73, "PBE0-D3(BJ)": 0.84, "r²SCAN-D4": -0.07}, "agreement": "The 3 methods differ in sign, and span 0.91, or 125% of ωB97M-V's value. They share the structures and the model of the water, whose errors aren't in that spread."}, {"model": "with no outer waters", "equation": "[CeF₆]²⁻ + e⁻ ⇌ [CeF₆]³⁻", "known_error": "Against 76 potentials that were measured, or follow from measured constants, ωB97M-V's values with no outer waters were 0.47 V off on average (83% of their mean size), with a mean error of +0.43. The other methods' average misses were: PBE0-D3(BJ) 0.36, r²SCAN-D4 0.27, LC-ωPBE-D3(BJ) 0.44, CCSD(T) 0.29 (on 12). Between like-charged cases that differ only in the ion or the ligand, the 104 changes were off by 29% of their measured mean size, and 99% of the 83 of 0.2 V or more had the right sign. Within one oxidation state, the 46 changes were off by 18% of their measured mean size, and 100% of the 35 of 0.2 V or more had the right sign. The check of ωB97M-V, whose marks were 0.3 V, 50% and 85%, was missed. For the 3 with this ion, the mean error was +0.79. Too few have this case's charges or this ligand to give an error for those.", "standard potential against the hydrogen electrode, in V": {"ωB97M-V": -0.29, "PBE0-D3(BJ)": -0.49, "r²SCAN-D4": -1.34, "LC-ωPBE-D3(BJ)": -0.09}, "agreement": "The 4 methods agree in sign, and span 1.25, or 431% of ωB97M-V's value. They share the structures and the model of the water, whose errors aren't in that spread.", "in_another_continuum": {"ωB97M-V in C-PCM": -0.31}}], "free_energy's_parts_kJ_per_mol, with H₂ as the reductant": {"ωB97M-V energy in a vacuum": 2121.4, "ωB97M-V SMD solvation": -955.5, "the protons' cited hydration": -1112.5, "B3LYP-D4 nuclear motion, with spin and symmetry": -25.5, "total with no outer waters": 27.8, "ωB97M-V change to the model with outer waters": -98.4, "total with 12 outer waters": -70.6}, "species": [{"species": "[CeF₆]²⁻", "spin": "singlet", "coordination_number": 6, "shape": "octahedral", "bonds_to_the_centre": [{"donor": "F", "B3LYP-D4_lengths_Å": [2.181, 2.181, 2.181, 2.181, 2.181, 2.181], "ωB97M-V_bond_orders": [0.77, 0.77, 0.77, 0.77, 0.77, 0.77]}], "ωB97M-V_charges_e": {"Ce": 1.33, "F, on average": -0.55}, "ωB97M-V_levels_eV": {"highest filled": -11.858, "lowest empty": -0.401}, "ωB97M-V_dipole_D": 0.03, "ωB97M-V_SMD_solvation_energy_kJ_per_mol": -788.1, "B3LYP-D4_zero_point_energy_kJ_per_mol": 19.4, "B3LYP-D4_symmetric_stretch_of_the_bonds_to_the_centre_cm⁻¹": 475, "symmetry_number": 24, "searched": {"relaxations by the learned potential": 704, "constitutions ranked by DFT": 18, "forms that DFT began to relax": 14}, "B3LYP-D4_harmonic_wavenumbers_cm⁻¹": "70 74 88 103 104 108 122 129 131 345 347 381 383 386 475", "B3LYP-D4_atoms_Å": "Ce 0.000 0.000 0.000; F -0.772 1.687 -1.146; F -1.298 -1.353 -1.114; F 0.771 -1.685 1.149; F -1.575 0.289 1.481; F 1.293 1.354 1.118; F 1.574 -0.287 -1.481", "its_clusters_with_outer_waters": [{"hydrogen_bonds_given_to_the_outer_waters": 0, "hydrogen_bonds_taken_from_them": 7, "ωB97M-V_charge_on_them_e": -0.35, "B3LYP-D4_bonds_to_the_centre_Å": {"F": [2.141, 2.143, 2.179, 2.182, 2.217, 2.256]}, "ωB97M-V_chemical_potential_less_that_with_no_outer_waters_kJ_per_mol": -9.6}], "the_first_cluster's_B3LYP-D4_atoms_Å": "Ce 0.000 0.000 0.000; F 0.641 -0.704 -2.002; F 2.025 0.031 0.701; F 0.172 2.098 -0.575; F -2.110 -0.019 -0.798; F -0.783 0.561 1.912; F -0.162 -2.099 0.562; O -3.827 -2.124 -1.287; O -2.694 0.583 -3.434; H -3.692 -2.163 -2.260; H -3.211 -1.420 -0.995; H -2.492 0.382 -2.495; H -2.901 1.544 -3.441; O -0.115 3.214 -3.034; H -0.006 2.388 -3.562; H 0.018 2.904 -2.112; O -0.776 -5.147 -1.883; H -0.681 -4.275 -2.343; H -1.610 -5.067 -1.381; O -3.319 -4.650 -0.577; H -3.529 -3.693 -0.773; H -4.087 -5.001 -0.101; O -1.587 -6.700 -3.976; H -1.205 -6.164 -3.233; H -1.206 -6.318 -4.781; O -0.536 -2.834 -3.300; H -0.147 -2.071 -2.824; H -1.434 -2.546 -3.575; O -1.430 -4.285 1.489; H -0.955 -3.483 1.178; H -2.110 -4.443 0.797; O -3.476 2.424 -0.473; H -3.302 2.814 -1.355; H -3.034 1.555 -0.511; O -0.042 0.712 -4.270; H -1.008 0.620 -4.098; H 0.353 0.209 -3.528; O -3.136 -2.033 -3.984; H -3.633 -2.332 -4.760; H -3.107 -1.050 -4.027; O -4.077 -5.564 -3.242; H -3.815 -5.266 -2.347; H -3.262 -5.980 -3.597; O -2.824 3.315 -3.079; H -3.180 4.038 -3.616; H -1.833 3.403 -3.104; O 0.291 -6.426 1.370; H 0.390 -6.727 2.285; H -0.323 -5.651 1.428"}, {"species": "[CeF₆]³⁻", "spin": "doublet", "spins_tried": ["doublet"], "ωB97M-V_⟨S²⟩": 0.751, "coordination_number": 6, "shape": "octahedral", "bonds_to_the_centre": [{"donor": "F", "B3LYP-D4_lengths_Å": [2.334, 2.335, 2.335, 2.335, 2.335, 2.336], "ωB97M-V_bond_orders": [0.52, 0.52, 0.52, 0.52, 0.52, 0.52]}], "ωB97M-V_charges_e": {"Ce": 1.23, "F, on average": -0.71}, "ωB97M-V_spin_on_the_centre": 1.02, "ωB97M-V_levels_eV": {"highest filled": -6.78, "lowest empty": 0.744}, "ωB97M-V_dipole_D": 0.02, "ωB97M-V_SMD_solvation_energy_kJ_per_mol": -1743.6, "B3LYP-D4_zero_point_energy_kJ_per_mol": 15.1, "B3LYP-D4_symmetric_stretch_of_the_bonds_to_the_centre_cm⁻¹": 369, "symmetry_number": 24, "searched": {"relaxations by the learned potential": 704, "constitutions ranked by DFT": 18, "forms that DFT began to relax": 20}, "B3LYP-D4_harmonic_wavenumbers_cm⁻¹": "53 58 59 74 82 86 97 105 111 281 282 286 287 289 369", "B3LYP-D4_atoms_Å": "Ce 0.000 0.000 0.000; F 0.433 -0.691 -2.188; F -0.432 0.691 2.188; F -1.989 1.000 -0.701; F 1.989 -0.999 0.705; F -1.142 -1.997 0.402; F 1.144 1.997 -0.400", "its_clusters_with_outer_waters": [{"hydrogen_bonds_given_to_the_outer_waters": 0, "hydrogen_bonds_taken_from_them": 11, "ωB97M-V_charge_on_them_e": -0.81, "B3LYP-D4_bonds_to_the_centre_Å": {"F": [2.311, 2.349, 2.352, 2.356, 2.359, 2.368]}, "ωB97M-V_chemical_potential_less_that_with_no_outer_waters_kJ_per_mol": -115.1}], "the_first_cluster's_B3LYP-D4_atoms_Å": "Ce 0.000 0.000 0.000; F 0.525 -1.008 -2.063; F -0.429 1.160 2.019; F -2.053 0.690 -0.908; F 1.945 -0.846 1.015; F -1.107 -1.917 0.667; F 1.133 1.909 -0.799; O -1.129 -2.451 3.252; H -1.167 -2.289 2.275; H -1.348 -1.575 3.644; O 1.680 -2.241 3.297; H 1.813 -1.731 2.465; H 0.704 -2.361 3.344; O -1.598 0.160 4.156; H -1.021 0.358 4.908; H -1.146 0.568 3.374; O 4.096 -0.952 -0.545; H 3.735 -1.360 -1.365; H 3.327 -0.945 0.075; O -3.913 0.796 1.059; H -3.909 1.768 1.199; H -3.252 0.677 0.340; O -1.071 -0.756 -4.167; H -0.570 -1.106 -4.917; H -0.464 -0.857 -3.392; O -2.515 3.276 -1.402; H -2.359 2.308 -1.283; H -1.656 3.682 -1.138; O -0.086 4.231 -0.408; H -0.363 4.164 0.532; H 0.419 3.395 -0.567; O -3.642 3.627 1.133; H -3.348 3.578 0.193; H -2.795 3.712 1.623; O 2.843 -1.974 -2.830; H 3.118 -1.470 -3.611; H 1.954 -1.604 -2.588; O -1.048 3.688 2.177; H -0.787 2.728 2.179; H -0.718 4.059 3.008; O 3.759 1.737 -1.314; H 3.953 0.809 -1.050; H 2.795 1.834 -1.136"}], "run_times": ["a search by a learned potential (OrbMol-v2, with a cheap continuum), with single points by B3LYP-D4 in C-PCM water in PySCF, 3 runs (3 to 10 atoms): 18 to 130 s each on 8 vCPUs (AMD EPYC).", "relaxation of the likeliest forms by B3LYP-D4 in C-PCM water, in PySCF, 6 runs (7 to 13 atoms): 28 to 553 s each on 8 vCPUs (AMD EPYC, Intel Xeon).", "a search by a learned potential (OrbMol-v2, with a cheap continuum), with single points and forces by B3LYP-D4 in C-PCM water in PySCF, 2 runs (16 atoms): 231 to 554 s each on 8 vCPUs (Intel Xeon).", "a search by a learned potential (OrbMol-v2, with a cheap continuum and a closed-shell stand-in for the centre), with single points by B3LYP-D4 in C-PCM water in PySCF, 2 runs (10 atoms): 82 to 150 s each on 8 vCPUs (AMD EPYC).", "a search by a learned potential (OrbMol-v2, with a cheap continuum and a closed-shell stand-in for the centre), with single points and forces by B3LYP-D4 in C-PCM water in PySCF, 2 runs (16 atoms): 334 to 520 s each on 8 vCPUs (Intel Xeon).", "relaxation of the likeliest forms by B3LYP-D4 in C-PCM water, in PySCF (3 atoms): 17 s on 4 vCPUs (AMD EPYC).", "vibrations by B3LYP-D4 in C-PCM water, in PySCF, 3 runs (2 to 7 atoms): 5 to 292 s each on 4 vCPUs (AMD EPYC, Intel Xeon).", "def2-TZVPD single points in PySCF, in four functionals in SMD water, and in ωB97M-V also in C-PCM and a vacuum, 4 runs (2 to 7 atoms): 5 to 259 s each on 4 vCPUs (AMD EPYC, Intel Xeon).", "a search for forms with more bound waters by a learned potential (OrbMol-v2, with a cheap continuum), with single points by B3LYP-D4 in C-PCM water in PySCF, 2 runs (13 atoms): 78 to 164 s each on 8 vCPUs (Intel Xeon).", "a search of outer waters by a learned potential (OrbMol-v2, with a cheap continuum), 4 runs (43 to 49 atoms): 534 to 1,035 s each on 32 vCPUs (AMD EPYC, Intel Xeon).", "relaxation with outer waters by B3LYP-D4 in C-PCM water, in PySCF, 6 runs (43 to 49 atoms): 1,289 to 3,122 s each on 16 vCPUs (AMD EPYC, Intel Xeon).", "a search of outer waters by a learned potential (OrbMol-v2, with a cheap continuum), with a closed-shell stand-in for the centre, 4 runs (43 to 49 atoms): 468 to 1,391 s each on 32 vCPUs (AMD EPYC, Intel Xeon).", "def2-TZVPD single points in PySCF, in three functionals in SMD water, 2 runs (43 atoms): 974 to 1,009 s each on 16 vCPUs (AMD EPYC).", "def2-TZVPD single points in PySCF, in three functionals in SMD water, 2 runs (49 atoms): 872 to 1,039 s each on 32 vCPUs (AMD EPYC, Intel Xeon).", "vibrations with outer waters by B3LYP-D4 in C-PCM water, in PySCF, 7 runs (43 to 49 atoms): 1,498 to 6,046 s each on 32 vCPUs (AMD EPYC, Intel Xeon).", "relaxation of the likeliest forms by B3LYP-D4 in C-PCM water, in PySCF, 2 runs (16 atoms): 871 to 1,117 s each on 16 vCPUs (Intel Xeon).", "vibrations by B3LYP-D4 in C-PCM water, in PySCF (7 atoms): 84 s on 16 vCPUs (AMD EPYC).", "relaxation with outer waters by B3LYP-D4 in C-PCM water, in PySCF, 2 runs (49 atoms): 1,184 to 2,572 s each on 32 vCPUs (AMD EPYC, Intel Xeon).", "relaxation by B3LYP-D4 in C-PCM water, in PySCF (2 atoms): 17 s on 4 vCPUs (AMD EPYC)."]}